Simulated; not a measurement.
{"formula": "Ho3Pt4", "space_group": "R-3", "property": "electric field gradients and quadrupole couplings", "method": {"name": "r²SCAN", "program": "our DFT code", "known_error": "These runs use's own PAW data, which differ from the ground state's."}, "notes": ["The gradients are for atoms at rest. Vzz is the tensor's principal value of largest size. A site's number counts its element's sites in the structure's order.", "Spin–orbit coupling is left out, which can move the gradients at and beside Pt. In our tests it moved some heavy elements' by next to nothing, and Bi's in Bi₂Se₃ by over half.", "In our tests on five metals of lanthanides with 4f in the core, each relaxed in both codes, our DFT code's and VASP's gradients at atoms other than the lanthanide and Pt differed by up to a quarter, and small ones and their asymmetries by more.", "The remaining notes are on the crystal's structure and ground state.", "Ho is calculated as trivalent, with its 4f electrons held in the core, so their moment and levels are left out. Its PAW file is pslibrary's, regenerated with an added f projector that was set by agreement with VASP.", "The ground state's values with spin–orbit coupling are our DFT code's without it, plus the changes that VASP finds in r²SCAN, since our DFT code can't add it with our PAW files that hold 4f electrons in the core."], "structure": {"cell": {"a": 13.073, "c": 5.674}, "sites": [["Ho", "18f", 0.0421, 0.2099, 0.2379], ["Pt", "3a", 0, 0, 0], ["Pt", "3b", 0, 0, 0.5], ["Pt", "18f", 0.0531, 0.2722, 0.7202]], "relaxed_in": "r²SCAN", "starting_structure": "a calculated one from the Materials Project"}, "values": {"sites": {"Ho": {"Vzz_1e21_V_per_m2": null}, "Pt1": {"Vzz_1e21_V_per_m2": -38.4, "asymmetry": 0.0, "Vzz_axis": "along c (towards a neighbouring Pt)"}, "Pt2": {"Vzz_1e21_V_per_m2": -35.1, "asymmetry": 0.0, "Vzz_axis": "along c (towards a neighbouring Pt)"}, "Pt3": {"Vzz_1e21_V_per_m2": 14.0, "asymmetry": 0.66, "Vzz_axis": "towards a neighbouring Ho"}}}, "ground_state": {"method": "r²SCAN", "program": "our DFT code", "energy_above_hull_meV_per_atom": 0, "magnetic_order_without_4f_moments": "none"}, "notes_on_the_results": {"notes": ["In 10²¹ V/m², Vzz comes out as −6.56 (asymmetry 0.64) at Ho. That isn't given as a value, since the 4f electrons are frozen as a round shell, which leaves out their own gradient.", "By Löwdin's projections in our DFT code, Pt1's d orbitals hold 9.03 electrons, and dxy + dx²−y² − (dxz + dyz)/2 − dz² is +0.06, with z along the axis of Vzz; Pt2's d orbitals hold 9.06 electrons, and dxy + dx²−y² − (dxz + dyz)/2 − dz² is +0.08, with z along the axis of Vzz; Pt3's d orbitals hold 9.08 electrons, and dxy + dx²−y² − (dxz + dyz)/2 − dz² is 0.00, with z along the axis of Vzz. These counts move charge from anions to cations, so they compare only between sites with like neighbours, and to about 0.03 electron. A positive imbalance makes Vzz more positive, but uneven p orbitals, which aren't counted, often outweigh it.", "The gradient at Pt1, Pt2 and Pt3 is what is left of large parts that cancel.", "We haven't compared a gradient at Pt1, Pt2 and Pt3 with measurement, so the known error doesn't cover it."]}, "run_times": {"this_property": ["Our DFT code, r²SCAN single point with electric field gradients (14 atoms, 864 k-points): 27 s on 16 vCPUs (Intel Xeon).", "Our DFT code, r²SCAN single point with electric field gradients on a coarser k-mesh as a check (14 atoms, 320 k-points): 48 s on 4 vCPUs (Intel Xeon).", "Our DFT code, r²SCAN single point (14 atoms, 320 k-points): 22 s on 16 vCPUs (AMD EPYC).", "Together these used 16 vCPU-minutes."]}}